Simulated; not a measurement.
{"formula": "SrCa2S3", "space_group": "Immm", "property": "lattice thermal conductivity", "of": {"temperature_K": 600}, "method": {"name": "the phonons' Boltzmann equation with three-phonon, four-phonon and isotope scattering, and wave-like tunnelling between branches, on forces from r²SCAN", "program": "The DFT code, phono3py 4.13 and FourPhonon 1.3, with our own scripts for the force constants", "known_error": "In our test of r²SCAN near 300 K on 44 crystals that are bonded in three dimensions, it lay typically 13% above single crystals' measured values and 50% above polycrystals', and one in ten was off by a factor of 2."}, "notes": ["Sr and Ca are ordered here on sites with like surroundings, over which a real sample may mix them at random. The conductivity is the ordered model's. Scattering by disorder is left out, so the disordered alloy's may be several times lower, above all where it mixes unlike masses.", "The conductivity is a mean over directions, for the perfect lattice as it is at 0 K, whether or not that survives to this temperature.", "The force constants were fitted to the forces in 156 randomly displaced supercells, with Born charges found by perturbation theory with r²SCAN.", "The strongest bonds set the cubic forces' share, which says little of a loosely held atom.", "The carriers' medians are weighted by the heat that each mode carries, and that of the free path needn't be the product of the other two. These medians follow whichever modes still carry the heat, so more scattering can raise them.", "Branches are counted from the lowest at each wavevector.", "The phonons' mesh has 2,210 wavevectors, and a listed mode's share of the heat is that of all its equivalent wavevectors together. The modes nearest Γ also stand for the longer waves that the mesh misses, so their shares, and those of the lowest frequencies, depend on the mesh. The four-phonon rates are sampled at random, so the lifetime and share of a mode that is scattered mostly that way can be far off.", "Tunnelling between branches is in the conductivity, and is left out of the shares of the heat and of the medians.", "An element's sites are numbered in the order in which the structure lists them.", "Wavevectors q are in the reciprocal axes of the conventional cell.", "The remaining notes are on the crystal's structure and ground state.", "The gap in r²SCAN is typically 20 to 30% too narrow, by our tests."], "caution": "The crystal's structure or ground state is in some doubt; see the notes after the results.", "values": {"conductivity_W_per_m_K": 4.3, "conductivity_by_axis_W_per_m_K": {"a": 4.7, "b": 4.6, "c": 3.7}, "isotopically_pure_conductivity_W_per_m_K": 4.4, "conductivity_in_100_nm_grains_W_per_m_K": 3.0, "conductivity_by_axis_within_one_100_nm_grain_W_per_m_K": {"a": 3.4, "b": 3.2, "c": 2.5}, "frequency_below_which_heat_is_carried_in_100_nm_grains_cm-1": {"50%": 95, "90%": 179}, "percent_of_heat_by_the_lowest_three_branches_in_100_nm_grains": 64, "lattice_thermal_diffusivity_mm2_per_s": 2.6, "isochoric_heat_capacity_MJ_per_m3_K": 1.65, "heat_carriers": {"median_free_path_nm": 17, "median_speed_km_per_s": 3.1, "median_lifetime_ps": 5.9, "percent_of_heat_capacity_that_carries_half_the_heat": 1.7}, "frequency_below_which_heat_is_carried_cm-1": {"50%": 71, "90%": 164}, "percent_of_heat_by_frequency_cm-1": {"0 to 25": 17, "25 to 50": 19, "50 to 75": 16, "75 to 100": 14, "100 to 125": 10, "125 to 150": 9, "150 to 175": 6, "175 to 200": 2, "200 to 225": 2, "over 225": 3}, "percent_of_heat_by_branch": {"1": 38, "2": 19, "3": 17, "4": 5, "5": 4, "6": 3, "7 to 18": 13}, "modes_that_carry_the_most_heat": [{"branch": 1, "at": "q = (1/17, 0, 0)", "equivalent_wavevectors": 2, "frequency_cm-1": 16, "speed_km_per_s": 3.3, "lifetime_ps": 290, "percent_of_heat": 3.5}, {"branch": 2, "at": "q = (0, 1/13, 0)", "equivalent_wavevectors": 2, "frequency_cm-1": 14, "speed_km_per_s": 3.2, "lifetime_ps": 330, "percent_of_heat": 3.4}, {"branch": 1, "at": "q = (1/17, 1/13, 1/5)", "equivalent_wavevectors": 8, "frequency_cm-1": 28, "speed_km_per_s": 3.2, "lifetime_ps": 82, "percent_of_heat": 3.1}, {"branch": 1, "at": "q = (0, 1/13, 0)", "equivalent_wavevectors": 2, "frequency_cm-1": 14, "speed_km_per_s": 3.2, "lifetime_ps": 280, "percent_of_heat": 2.8}, {"branch": 1, "at": "q = (0, 0, 1/5)", "equivalent_wavevectors": 2, "frequency_cm-1": 18, "speed_km_per_s": 3.3, "lifetime_ps": 190, "percent_of_heat": 2.6}, {"branch": 1, "at": "q = (1/17, 0, 1/5)", "equivalent_wavevectors": 4, "frequency_cm-1": 24, "speed_km_per_s": 3.2, "lifetime_ps": 110, "percent_of_heat": 2.3}, {"branch": 2, "at": "q = (1/17, 0, 1/5)", "equivalent_wavevectors": 4, "frequency_cm-1": 24, "speed_km_per_s": 3.2, "lifetime_ps": 100, "percent_of_heat": 2.2}, {"branch": 1, "at": "q = (1/17, 2/13, 1/5)", "equivalent_wavevectors": 8, "frequency_cm-1": 37, "speed_km_per_s": 3.2, "lifetime_ps": 41, "percent_of_heat": 1.2}], "heat_capacity_weighted_anharmonic_linewidth_percent_of_frequency": 2.6, "that_linewidth_without_four_phonon_scattering_percent": 1.3, "cubic_forces_at_classical_thermal_displacements_percent_of_harmonic": 23, "four_phonon_percent_of_heat_carrying_phonons_scattering": 16, "tunnelling_percent_of_conductivity": 5}, "structure": {"cell": {"a": 4.104, "b": 5.835, "c": 12.338}, "sites": [["Sr", "2a", 0, 0, 0], ["Ca", "4i", 0, 0, 0.3333], ["S", "2d", 0.5, 0, 0.5], ["S", "4j", 0.5, 0, 0.1744]], "relaxed_in": "r²SCAN", "starting_structure": "a calculated one from the Alexandria database"}, "ground_state": {"method": "r²SCAN", "program": "dft", "energy_above_hull_meV_per_atom": 18, "magnetic_order": "none"}, "notes_on_the_results": {"notes": ["The conductivity would be 31% higher without four-phonon scattering, and unchanged in the relaxation-time approximation.", "Our own correction for the longest sound waves, which phono3py's mesh samples poorly, gives 9% of the conductivity.", "The grains' walls are taken to scatter every phonon. The conductivity in grains includes 0.22 W/(m K) of tunnelling, which was calculated again with the walls' scattering added to the modes' widths. The values by axis within one grain include tunnelling.", "Tunnelling isn't calculated again for the mean values without four-phonon scattering and with one isotope of each element, but is held at 0.22 W/(m K).", "By the fitted force constants, the lowest optical mode at Γ is 122 cm⁻¹, moving the atoms mostly along a, with 58% of its kinetic energy on Sr, 23% on Ca and 20% on S (19% on S1); and the lowest mode of the waves that double the cell, at the zone-boundary point q = (0, 0, 1), is 76 cm⁻¹, moving the atoms mostly along b, with 65% of its kinetic energy on Sr, 22% on S (18% on S1) and 13% on Ca. A mode can be low because its atoms are heavy, so these shares needn't show which atom is held most loosely.", "A separate calculation of its harmonic spectrum, by frozen waves, found no imaginary mode at its own wavevectors.", "The remaining notes are on the crystal's structure and ground state.", "Another structure of this formula, one from OQMD in space group P-3m1, lies 6 meV per atom below the crystal."]}, "run_times": {"this_property": ["Drawing of randomly displaced supercells: 1 s on 4 vCPUs (AMD EPYC).", "r²SCAN single point, 156 runs: from 9 s (18 atoms, 12 k-points) to 25 s (30 atoms, 12 k-points) on 4 vCPUs (AMD EPYC), summing to 46 min.", "r²SCAN single point, 4 runs: from 7 s (18 atoms, 48 k-points) to 18 s (30 atoms, 32 k-points) on 16 vCPUs, summing to 50 s.", "r²SCAN DFPT permittivity and Born charges with their ground state (6 atoms, 64 k-points, further k-points of its own for the field's response): 23 s on 4 vCPUs (AMD EPYC).", "phono3py and FourPhonon, phonon Boltzmann transport with three-phonon scattering and randomly sampled four-phonon processes, after a fit of force constants to given forces (6 atoms, 2,210 three-phonon q-points): 5.8 min on 16 vCPUs (AMD EPYC).", "Together these used 4.8 vCPU-hours."]}}